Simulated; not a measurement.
{"material": "In(101) on MoSi₂(101) (molybdenum disilicide structure)", "family": "metal films on silicides and a germanide", "design": {"metal": "In(101)", "substrate": "MoSi2(101)"}, "interface": "In(101) on MoSi₂(101) (molybdenum disilicide structure)", "metal_structure": "body-centred tetragonal", "model": "A clean film on a clean face, at 0 K. It is strained to a common cell with at least six of its atoms to a layer, and never to a smaller one or a multiple of that, even where the two lattices match, so it usually meets the face at many different sites. The work of adhesion is the work to part them, or twice the metal's surface energy if that is less. The contact angle follows from it by the Young–Dupré equation.", "method": "r²SCAN+rVV10 with PAW at 450 eV, in the DFT code. The learned potential PET-MAD searched for the face's reconstruction and the film's placing, and DFT relaxed the lowest that it found, with the ceramic's lower half held and the film's outer layers rigid. There is no dipole correction. Each material's crystal and surface energy, and an insulator's band edges, were calculated once beforehand, and aren't among this design's timed runs.", "check_against_measurements": {"summary": "No measurement of wetting was found for these crystals, so the values are unchecked. On insulating oxides and halides, the same method's changes were 0.73 J/m² off, against 0.84 for predicting none.", "properties": {}}, "caution": "Some of these results are doubtful; see the notes after them.", "work_of_adhesion_J_per_m2": 1.03, "work_to_part_J_per_m2": 1.71, "work_to_part_before_sides_relax_J_per_m2": 1.93, "work_to_part_by_PET_MAD_J_per_m2": 1.38, "given_back_as_sides_relax_J_per_m2": {"film": 0.2, "ceramic": 0.02}, "contact_angle_degrees": 0, "metal_surface_energy_J_per_m2": 0.52, "ceramic_surface_energy_mean_of_both_faces_J_per_m2": 2.61, "first_layer_above_highest_ceramic_atom_angstrom": 2.24, "first_layer_to_nearest_ceramic_atom": {"In–Si": {"least_angstrom": 2.71, "mean_angstrom": 2.87, "film_atoms": 10, "film_atoms_near_the_least": 10, "near_means_within_angstrom": 0.35}, "In–Mo": {"least_angstrom": 2.9, "mean_angstrom": 3.32, "film_atoms": 10, "film_atoms_near_the_least": 4, "near_means_within_angstrom": 0.35}}, "in_the_top_angstrom_of_a_cell_of_the_bare_face": "1 Si and 1 Mo", "area_angstrom2": 94.4, "film_principal_strains": [0.016, -0.0215], "angle_as_laid_between_film_shortest_in_plane_bond_and_face_shortest_repeat_degrees": 69.3, "k_mesh": [3, 2, 1], "crystals": ["MoSi₂ is indexed in I4/mmm, with a = 3.197 Å, c = 7.811 Å, as DFT relaxed it. It started from the Crystallography Open Database's entry 1010282, which PET-MAD relaxed first."], "structure_relaxed_by_PET_MAD": {"cell_angstrom": [[-7.893, 2.989, 0.0], [-7.909, -8.968, 0.0], [0.0, 0.0, 29.164]], "elements": ["Si", "Si", "Si", "Si", "Si", "Si", "Si", "Mo", "Mo", "Mo", "Mo", "Mo", "Mo", "Mo", "Si", "Si", "Si", "Si", "Si", "Si", "Si", "Si", "Si", "Si", "Si", "Si", "Si", "Si", "Mo", "Mo", "Mo", "Mo", "Mo", "Mo", "Mo", "Si", "Si", "Si", "Si", "Si", "Si", "Si", "Si", "Si", "Si", "Si", "Si", "Si", "Si", "Mo", "Mo", "Mo", "Mo", "Mo", "Mo", "Mo", "Si", "Si", "Si", "Si", "Si", "Si", "Si", "In", "In", "In", "In", "In", "In", "In", "In", "In", "In", "In", "In", "In", "In", "In", "In", "In", "In", "In", "In", "In", "In", "In", "In", "In", "In", "In", "In", "In", "In", "In", "In", "In", "In", "In", "In", "In", "In", "In", "In"], "positions_angstrom": [[-10.069, -4.731, 5.5], [-14.582, -4.731, 5.5], [-8.937, -1.742, 5.5], [-5.556, -4.731, 5.5], [-11.201, -7.721, 5.5], [-7.804, 1.248, 5.5], [-4.424, -1.742, 5.5], [-7.851, -3.863, 6.389], [-12.364, -3.863, 6.389], [-6.719, -0.874, 6.389], [-11.231, -0.874, 6.389], [-8.983, -6.853, 6.389], [-5.586, 2.116, 6.389], [-2.206, -0.874, 6.389], [-6.771, -5.981, 7.295], [-11.284, -5.981, 7.295], [-5.639, -2.992, 7.295], [-10.152, -2.992, 7.295], [-7.887, 2.987, 7.295], [-4.507, -0.002, 7.295], [-9.02, -0.002, 7.295], [-9.02, -5.129, 8.276], [-13.532, -5.129, 8.276], [-7.888, -2.14, 8.276], [-12.4, -2.14, 8.276], [-10.152, -8.119, 8.276], [-6.755, 0.85, 8.276], [-3.375, -2.14, 8.276], [-6.761, -4.276, 9.281], [-11.273, -4.276, 9.281], [-5.628, -1.287, 9.281], [-10.141, -1.287, 9.281], [-7.893, -7.266, 9.281], [-4.496, 1.703, 9.281], [-9.009, 1.703, 9.281], [-9.031, -3.429, 10.287], [-13.538, -3.416, 10.273], [-7.893, -0.43, 10.272], [-4.509, -3.405, 10.29], [-10.168, -6.407, 10.31], [-6.757, 2.56, 10.274], [-3.389, -0.424, 10.313], [-7.874, -5.548, 11.25], [-12.39, -5.557, 11.278], [-6.74, -2.558, 11.25], [-11.266, -2.591, 11.251], [-1.102, 0.418, 11.248], [-5.614, 0.415, 11.28], [-10.129, 0.403, 11.254], [-10.146, -4.704, 12.219], [-6.771, -7.68, 12.169], [-9.017, -1.732, 12.171], [-5.627, -4.686, 12.179], [-3.37, 1.276, 12.237], [-7.889, 1.273, 12.169], [-4.497, -1.713, 12.229], [-7.917, -3.812, 13.088], [-12.496, -3.81, 13.132], [-6.861, -0.831, 13.121], [-3.414, -3.872, 13.083], [-9.043, -6.82, 13.078], [-5.728, 2.173, 13.108], [-2.264, -0.859, 13.078], [-2.165, 0.784, 15.348], [-5.918, -1.202, 15.622], [-5.864, -4.426, 15.028], [-8.022, 1.316, 15.029], [-9.266, -1.828, 15.026], [-8.982, -5.099, 15.345], [-3.238, -2.314, 15.374], [-11.655, -3.954, 15.72], [-12.716, -7.108, 15.636], [-6.94, -7.581, 15.026], [-2.694, -2.328, 18.328], [-5.869, -3.634, 17.989], [-6.666, -6.946, 18.0], [-8.264, -1.534, 17.926], [-8.913, -4.736, 18.346], [-9.759, -8.007, 18.33], [-11.339, -2.523, 18.356], [-12.104, -5.838, 18.346], [-5.038, -0.179, 18.354], [-15.408, -7.225, 18.022], [-1.26, -0.791, 20.965], [-4.421, -1.987, 20.965], [-5.215, -5.276, 20.965], [-6.787, 0.106, 20.965], [-7.581, -3.183, 20.965], [-8.375, -6.471, 20.965], [-9.947, -1.09, 20.965], [-10.742, -4.379, 20.965], [-11.536, -7.667, 20.965], [-13.902, -5.574, 20.965], [-3.23, -0.638, 23.664], [-6.391, -1.833, 23.664], [-7.185, -5.122, 23.664], [-8.757, 0.259, 23.664], [-9.552, -3.029, 23.664], [-10.346, -6.318, 23.664], [-4.025, -3.926, 23.664], [-12.712, -4.225, 23.664], [-13.506, -7.513, 23.664], [-7.98, -8.41, 23.664]]}, "structure_relaxed_by_DFT": {"cell_angstrom": [[-7.893, 2.989, 0.0], [-7.909, -8.968, 0.0], [0.0, 0.0, 29.164]], "elements": ["Si", "Si", "Si", "Si", "Si", "Si", "Si", "Mo", "Mo", "Mo", "Mo", "Mo", "Mo", "Mo", "Si", "Si", "Si", "Si", "Si", "Si", "Si", "Si", "Si", "Si", "Si", "Si", "Si", "Si", "Mo", "Mo", "Mo", "Mo", "Mo", "Mo", "Mo", "Si", "Si", "Si", "Si", "Si", "Si", "Si", "Si", "Si", "Si", "Si", "Si", "Si", "Si", "Mo", "Mo", "Mo", "Mo", "Mo", "Mo", "Mo", "Si", "Si", "Si", "Si", "Si", "Si", "Si", "In", "In", "In", "In", "In", "In", "In", "In", "In", "In", "In", "In", "In", "In", "In", "In", "In", "In", "In", "In", "In", "In", "In", "In", "In", "In", "In", "In", "In", "In", "In", "In", "In", "In", "In", "In", "In", "In", "In", "In"], "positions_angstrom": [[-10.069, -4.731, 5.5], [-14.582, -4.731, 5.5], [-8.937, -1.742, 5.5], [-5.556, -4.731, 5.5], [-11.201, -7.721, 5.5], [-7.804, 1.248, 5.5], [-4.424, -1.742, 5.5], [-7.851, -3.863, 6.389], [-12.364, -3.863, 6.389], [-6.719, -0.874, 6.389], [-11.231, -0.874, 6.389], [-8.983, -6.853, 6.389], [-5.586, 2.116, 6.389], [-2.206, -0.874, 6.389], [-6.771, -5.981, 7.295], [-11.284, -5.981, 7.295], [-5.639, -2.992, 7.295], [-10.152, -2.992, 7.295], [-7.887, 2.987, 7.295], [-4.507, -0.002, 7.295], [-9.02, -0.002, 7.295], [-9.02, -5.129, 8.276], [-13.532, -5.129, 8.276], [-7.888, -2.14, 8.276], [-12.4, -2.14, 8.276], [-10.152, -8.119, 8.276], [-6.755, 0.85, 8.276], [-3.375, -2.14, 8.276], [-6.761, -4.276, 9.281], [-11.273, -4.276, 9.281], [-5.628, -1.287, 9.281], [-10.141, -1.287, 9.281], [-7.893, -7.266, 9.281], [-4.496, 1.703, 9.281], [-9.009, 1.703, 9.281], [-9.024, -3.427, 10.28], [-13.532, -3.418, 10.267], [-7.888, -0.432, 10.267], [-4.504, -3.41, 10.282], [-10.157, -6.407, 10.296], [-6.752, 2.556, 10.268], [-3.38, -0.426, 10.297], [-7.887, -5.542, 11.249], [-12.402, -5.557, 11.268], [-6.751, -2.554, 11.247], [-11.276, -2.58, 11.248], [-1.115, 0.422, 11.242], [-5.624, 0.42, 11.274], [-10.144, 0.41, 11.251], [-10.177, -4.693, 12.206], [-6.801, -7.669, 12.147], [-9.049, -1.718, 12.162], [-5.656, -4.672, 12.162], [-3.398, 1.29, 12.222], [-7.919, 1.284, 12.151], [-4.525, -1.7, 12.211], [-7.94, -3.79, 13.076], [-12.519, -3.804, 13.075], [-6.878, -0.817, 13.082], [-3.445, -3.852, 13.075], [-9.071, -6.805, 13.062], [-5.749, 2.186, 13.074], [-2.296, -0.84, 13.063], [-2.177, 0.793, 15.379], [-5.949, -1.179, 15.605], [-5.819, -4.411, 15.055], [-7.99, 1.376, 15.048], [-9.222, -1.797, 15.068], [-8.98, -5.086, 15.361], [-3.234, -2.287, 15.404], [-11.664, -3.933, 15.666], [-12.738, -7.071, 15.624], [-6.929, -7.536, 15.047], [-2.733, -2.373, 18.367], [-5.92, -3.654, 18.056], [-6.723, -6.952, 18.094], [-8.245, -1.543, 18.012], [-9.006, -4.752, 18.375], [-9.803, -8.028, 18.386], [-11.342, -2.528, 18.333], [-12.113, -5.829, 18.346], [-5.007, -0.161, 18.328], [-15.472, -7.28, 18.115], [-1.277, -0.807, 20.948], [-4.437, -2.003, 20.948], [-5.231, -5.291, 20.948], [-6.803, 0.09, 20.948], [-7.598, -3.199, 20.948], [-8.392, -6.487, 20.948], [-9.964, -1.106, 20.948], [-10.758, -4.394, 20.948], [-11.552, -7.683, 20.948], [-13.919, -5.59, 20.948], [-3.247, -0.653, 23.648], [-6.408, -1.849, 23.648], [-7.202, -5.138, 23.648], [-8.774, 0.244, 23.648], [-9.568, -3.045, 23.648], [-10.362, -6.333, 23.648], [-4.041, -3.942, 23.648], [-12.728, -4.241, 23.648], [-13.523, -7.529, 23.648], [-7.996, -8.426, 23.648]]}, "work_of_adhesion_is_capped": "The calculated work to part is larger than the metal's own work of cohesion, so the work of adhesion is the latter. The work to part is the interface's, and a margin of under about 0.1 J/m² doesn't settle which would break first.", "notes_on_the_results": {"warnings": ["The first layer's atoms have moved sideways against one another by 0.5 Å in rms, so that layer has turned or rearranged under the rest of the film, and the results are for that structure. In PET-MAD this placing takes 1.38 J/m² to part, against a median of 1.38 for all 16."]}, "run_times": ["search of a film's placings with PET-MAD (103 atoms): 88 s on 16 vCPUs (AMD EPYC).", "r²SCAN+rVV10 relaxation of a slab, 5 runs (40 to 103 atoms): 37 to 443 s each on 16 vCPUs (AMD EPYC, Intel Xeon)."]}